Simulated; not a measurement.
{"formula": "GeTaF7", "space_group": "P2_1", "property": "vacancy", "of": {"defect": "F vacancy", "site": ["F", "2a", 0.3783, 0.9759, 0.403], "charge": 0}, "method": {"name": "r²SCAN+rVV10 supercell, relaxed in a fixed cell", "program": "dft", "known_error": "In 25 pure metals the vacancy's energy was 0.3 eV from the measured one on average and up to 1.1 eV off, and five vacancies other than O's in compounds with a gap were 0.2 to 1.1 eV too low; no alloy or metallic compound was checked, and of magnetic compounds only two oxides, whose O vacancies were 0.3 and 0.9 eV too high."}, "notes": ["It is in a supercell of 108 atoms that repeats every 11.2 Å.", "In the compound the chemical potential of F is at most its element's, and wherever it is lower, the vacancy costs less by as much.", "Only the neutral defect was calculated, though in a crystal with a gap a charged one may cost less.", "An element's sites are numbered in the order in which the structure lists them.", "The values leave out spin–orbit coupling.", "The remaining notes are on the crystal's structure and ground state.", "The gap of a halide in r²SCAN+rVV10 is typically 25 to 35% too narrow, by our tests."], "structure": {"cell": {"a": 4.871, "b": 7.359, "c": 6.556, "beta": 93.13}, "sites": [["Ge", "2a", 0.0981, 0, 0.1735], ["Ta", "2a", 0.4568, 0.4606, 0.2991], ["F", "2a", 0.1553, 0.4478, 0.4634], ["F", "2a", 0.1969, 0.6088, 0.137], ["F", "2a", 0.2188, 0.2554, 0.1529], ["F", "2a", 0.306, 0.7593, 0.6815], ["F", "2a", 0.3282, 0.1691, 0.6996], ["F", "2a", 0.3783, 0.9759, 0.403], ["F", "2a", 0.3959, 0.9479, -0.0052]], "relaxed_in": "r²SCAN+rVV10", "starting_structure": "a guess, made by putting other elements into another crystal's structure, and relaxing or resizing it with learned potentials"}, "values": {"formation_energy_with_its_atom_put_in_its_element_eV": 5.18, "the_same_with_no_atom_moved_eV": 5.61, "element_as": "F₂ molecules", "change_of_net_moment_muB": 1.0}, "ground_state": {"method": "r²SCAN+rVV10", "program": "dft", "energy_above_hull_meV_per_atom": 0, "magnetic_order": "none"}, "notes_on_the_results": {"notes": ["Of the sites that DFT relaxed, the cheapest is F6.", "Relaxing moves the nearest atoms: 1 Ge by 0.58 Å inwards; 1 Ta by 0.05 Å inwards. The distances that shorten by 0.4 Å or more, to under 3.6 Å, are 1 Ge–Ta from 3.99 to 3.40 Å, 2 F–Ge from 3.82 to 3.13 Å, 1 F–Ge from 3.56 to 3.14 Å, 1 F–Ge from 3.77 to 3.30 Å and 1 F–Ge from 4.25 to 3.48 Å.", "The crystal's gap in r²SCAN+rVV10 is 4.76 eV, and the vacancy leaves 1.0 electrons in it, about 2.9 eV above the valence band, and 1.0 empty states in it, about 4.4 eV above the valence band.", "A learned potential (PET-OMat) gave DFT its first guesses, and found no other low minimum by pushing the atoms around this vacancy. DFT also started from the undistorted crystal, and that gave the form that counts. Also relaxed: F4, whose vacancy moves to a neighbouring F6 site, 0.07 eV higher; F6 from its first guess, 0.12 eV higher (its largest move is F's 0.49 Å, its shortest new contact is F–Ge at 1.94 Å and its highest filled level lies about 4.2 eV above the valence band); F7 from the undistorted crystal, 0.13 eV higher (its largest move is Ge's 0.61 Å, its shortest new contact is F–Ge at 3.02 Å and its highest filled level lies about 2.8 eV above the valence band); F3 from the undistorted crystal, 0.21 eV higher; F2 from a pushed guess, 0.34 eV higher. F1 and F5 don't count, since on relaxing a neighbour moves into the vacancy."]}, "run_times": {"this_property": ["The learned potential PET-OMat, relaxations of a supercell with a vacancy (107 atoms, 7 defect positions): 11 min on 16 vCPUs (AMD EPYC).", "r²SCAN+rVV10 relaxation in a fixed cell, 33 runs (9 k-points): from 45 s (108 atoms, 6 steps) to 16 min (107 atoms, spin-polarised, 20 steps) on 16 vCPUs, summing to 2.5 h.", "r²SCAN+rVV10 single point, 47 runs (107 atoms, spin-polarised): from 51 s to 5.3 min (both of those: 9 k-points) on 16 vCPUs, summing to 1.7 h.", "r²SCAN+rVV10 single point, 2 runs (18 atoms): 15 s (54 k-points) and 20 s (72 k-points) on 4 vCPUs (Intel Xeon).", "Together these used 70 vCPU-hours.", "Its runs, timed or not, include those on the perfect crystal, but not any shared ones behind its element's energy."]}}